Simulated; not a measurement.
{"formula": "MgCr2Se4", "space_group": "Fd-3m", "property": "dielectric response", "method": {"name": "r²SCAN finite displacements for the vibrations and the Born charges, by forces and Berry phases, and HSE06 perturbation theory for the electronic permittivity, at 0 K, in its magnetic order", "program": "dft", "known_error": "In our tests of this method on magnetic insulators in which HSE06 gave a value, most of them with a U, the electronic permittivity was typically 5% from the measured one (12 crystals, whose mean errors reached 10%), and the static one typically 7% (15, many measured at room temperature, whose mean errors reached 21%)."}, "notes": ["Perturbation theory here doesn't take r²SCAN with spin, so the electronic permittivity is HSE06's, on the same structure.", "The indices and the reflectance, at normal incidence, hold well below the gap and above the vibrations, and the polarisability is by Clausius and Mossotti's relation.", "Tensors have x along a and y in the plane of a and b, and a Born tensor is that of the atom at its site's listed position, with a row for each direction of the field.", "The listed frequencies are harmonic, at Γ and transverse, with each degenerate set given once. Stability away from Γ wasn't calculated.", "The remaining notes are on the crystal's structure and ground state.", "r²SCAN can choose the wrong magnetic order, or give one to a crystal that really has none."], "caution": "Some of these results are doubtful; see the notes after them.", "structure": {"origin_choice": 2, "cell": {"a": 10.717}, "sites": [["Mg", "8a", 0.125, 0.125, 0.125], ["Cr", "16d", 0.5, 0.5, 0.5], ["Se", "32e", 0.2623, 0.2623, 0.2623]], "relaxed_in": "r²SCAN", "starting_structure": "a calculated one from the Materials Project"}, "values": {"static_permittivity": 10.4, "electronic_permittivity": 7.82, "ionic_permittivity": 2.56, "refractive_index": 2.8, "principal_refractive_indices": [2.797, 2.797, 2.797], "birefringence": 0.0, "reflectance_below_the_gap": 0.224, "electronic_polarisability_Å3_per_formula_unit": 25.5, "static_permittivity_tensor": [[10.4, 0, 0], [0, 10.4, 0], [0, 0, 10.4]], "electronic_permittivity_tensor": [[7.82, 0, 0], [0, 7.82, 0], [0, 0, 7.82]], "born_charges_e": [{"site": "Mg", "mean": 2.18}, {"site": "Cr", "mean": 2.09, "tensor": [[2.09, 0.82, 0.82], [0.82, 2.09, 0.82], [0.82, 0.82, 2.09]]}, {"site": "Se", "mean": -1.59, "tensor": [[-1.59, 0.06, 0.06], [0.06, -1.59, 0.06], [0.06, 0.06, -1.59]]}], "infrared_active_frequencies_cm-1": [111, 247, 281, 288], "permittivity_that_each_adds": [0.26, 0.78, 0.7, 0.81], "other_optical_frequencies_cm-1": [90, 129, 136, 145, 146, 174, 205, 226, 230, 237, 289, 296], "highest_polar_longitudinal_frequency_cm-1": 316}, "ground_state": {"method": "r²SCAN", "program": "dft", "energy_above_hull_meV_per_atom": 0, "magnetic_order": "ferromagnetic"}, "notes_on_the_results": {"notes": ["Of the 2.56 that the ions add to the mean permittivity, 0.81 comes from the vibration at 288 cm⁻¹ (kinetic energy 40% Cr, 36% Se and 24% Mg), 0.78 from that at 247 cm⁻¹ (68% Cr and 24% Se) and 0.70 from that at 281 cm⁻¹ (52% Cr and 47% Mg). The lowest vibration that adds 0.1 or more is at 111 cm⁻¹ (69% Se, 16% Cr and 15% Mg), and adds 0.26. The polar vibrations' mean frequency, weighted by what each adds and taken over inverse squares, is 220 cm⁻¹.", "The lowest optical vibration's kinetic energy is 75% Se and 25% Cr, and the highest one's 76% Mg and 24% Se.", "Where the gap without exact exchange is narrow or closed, as it is here, HSE06's electronic permittivity can be far off.", "The structure's symmetry forbids piezoelectricity.", "For comparison, the crystal was relaxed again and calculated wholly in PBEsol, with a U of 2.8 eV on Cr. Its volume there is 0.7% smaller. Its gap on the k-mesh is then 0.60 eV. That gives a mean electronic permittivity of 10.25 and a static one of 12.3, with the lowest vibration at 81 cm⁻¹. That relaxation, and any run in PBEsol with phonons or Berry phases, count in this record's times, but not in its values.", "The remaining notes are on the crystal's structure and ground state.", "Without a U, the gap in r²SCAN of a compound with moments on an open d shell can be several times too narrow."]}, "run_times": {"this_property": ["r²SCAN finite-difference Γ-point phonons with their ground state (14 atoms, 4×4×4 k-mesh, spin-polarised): 69 s on 16 vCPUs (AMD EPYC).", "r²SCAN single point with Berry-phase polarisation (14 atoms, 5×5×5 k-mesh, spin-polarised): 20 s on 4 vCPUs (AMD EPYC).", "r²SCAN single point with Berry-phase polarisation, 4 runs (14 atoms, 5×5×5 k-mesh, spin-polarised): 20 to 30 s each on 16 vCPUs (AMD EPYC), summing to 1.7 min.", "HSE06 single point (14 atoms, 3×3×3 k-mesh, spin-polarised): 22 s on 16 vCPUs (AMD EPYC).", "HSE06 DFPT permittivity and Born charges with their ground state (14 atoms, 3×3×3 k-mesh, further k-points of its own for the field's response, spin-polarised): 4.7 min on 32 vCPUs (AMD EPYC).", "PBEsol+U single point, 3 runs (14 atoms, spin-polarised): from 8 s (3×3×3 k-mesh) to 16 s (128 k-points) on 4 vCPUs (AMD EPYC), summing to 35 s.", "PBEsol+U relaxation (14 atoms, 4×4×4 k-mesh, spin-polarised, 5 steps): 21 s on 4 vCPUs (AMD EPYC).", "PBEsol+U single point with band energies, 3 runs (14 atoms, 5×5×5 k-mesh, spin-polarised): from 18 s (bands at 17 k-points) to 25 s (bands at 33 k-points) on 4 vCPUs (AMD EPYC), summing to 61 s.", "PBEsol+U DFPT Γ-point phonons, permittivity and Born charges with their ground state (14 atoms, 4×4×4 k-mesh, further k-points of its own for the field's response, spin-polarised): 89 s on 16 vCPUs (AMD EPYC).", "Together these used 3.9 vCPU-hours."]}}